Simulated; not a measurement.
{"formula": "Rh2IrCu", "space_group": "P4/mmm", "property": "Mössbauer parameters", "of": {"nucleus": "193Ir"}, "method": {"name": "r²SCAN", "program": "dft", "known_error": "These runs use's own PAW data, which differ from the ground state's."}, "notes": ["Spin–orbit coupling is left out, which can move the gradients at and beside Ir. In our tests it moved some heavy elements' by next to nothing, and Bi's in Bi₂Se₃ by over half."], "values": {"sites": {"Ir": {"isomer_shift_mm_per_s": 0.63, "quadrupole_splitting_mm_per_s": -0.88, "Vzz_1e21_V_per_m2": -5.7, "asymmetry": 0, "Vzz_axis": "along c"}}}, "structure": {"cell": {"a": 2.708, "c": 7.286}, "sites": [["Rh", "2g", 0, 0, 0.2544], ["Ir", "1c", 0.5, 0.5, 0], ["Cu", "1d", 0.5, 0.5, 0.5]], "relaxed_in": "r²SCAN", "starting_structure": "a calculated one from the Alexandria database"}, "ground_state": {"method": "r²SCAN", "program": "dft", "energy_above_hull_meV_per_atom": 24, "magnetic_order": "none"}, "notes_on_the_results": {"notes": ["The parameters are for atoms at rest. Velocities are for the γ ray of 73 keV. The splitting has the sign of eQVzz, for the ground level's tabulated quadrupole moment Q of +751 mb (Stone, IAEA, INDC(NDS)-0833, 2021).", "By Löwdin's projections in the DFT code, Ir's d orbitals hold 7.79 electrons, and dxy + dx²−y² − (dxz + dyz)/2 − dz² is −0.07, with z along the axis of Vzz. These counts move charge from anions to cations, so they compare only between sites with like neighbours, and to about 0.03 electron. A positive imbalance makes Vzz more positive, but uneven p orbitals, which aren't counted, often outweigh it.", "The isomer shift is against Ir metal, from the density at the nucleus by a straight line that is fitted to the measured shifts of 7 sites. So few sites make the known error itself unsure, and five of them are complex ions, which we calculated in salts of our own choice."]}, "run_times": {"this_property": ["r²SCAN single point with electric field gradients (4 atoms, 18,502 k-points): 44 s on 4 vCPUs (Intel Xeon).", "r²SCAN single point with electric field gradients on a coarser k-mesh as a check (4 atoms, 7,056 k-points): 26 s on 4 vCPUs (Intel Xeon).", "r²SCAN single point (4 atoms, 3,888 k-points): 32 s on 4 vCPUs (AMD EPYC).", "Together these used 6.8 vCPU-minutes."]}}